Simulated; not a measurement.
{"material": "amorphous SiO₂/largely crystalline HfO₂ with an oxide layer of 75% Zr and 25% Mg", "family": "dipole layers between amorphous silica and largely crystalline hafnia", "design": {"dopant": "Mg", "codopant": "Zr", "share": 75}, "added_cations_1e14_per_cm2": {"Mg": 1.81, "Zr": 5.44}, "method": "Learned potentials made this structure. NEP89 quenched the two films, and PET-MAD relaxed them, and then, with every mass set to 25 u, melted the middle of the stack at 5000 K, held it at 3200 K for 4.5 ps, cooled it to 1400 K in 9 ps and then to 100 K, and relaxed it. r²SCAN at 500 eV (PAW, Γ point, dipole correction) then relaxed it for up to 12 steps, towards 0.12 eV/Å. Atoms tagged 0 stayed where the potentials put them, and those tagged 2 moved as one body. The undoped stacks' and crystalline oxides' values were calculated beforehand in the DFT code, with the same PAW files. A threshold shift is the vacuum step of a blank, which is the same stack with a layer of HfO₂, less this stack's.", "check_against_measurements": "This method missed its check: for six elements, differences between mean shifts were 0.32 V off, where 0.25 was allowed and predicting no change gives 0.44. That supports a large change's direction, and not its size. The other quantities are unchecked. No measured shift was compared for Zr.", "limits": "There is no silicon channel, gate metal or fixed charge, and the layer was put at the interface by hand. The potentials have no explicit long-range electrostatics. PET-MAD's energies favour large dipoles more than r²SCAN's do, so it probably exaggerates differences between layers. The slab's free faces can set its gap. The melt's height is fixed by an assumed volume for each oxide, which the added thickness mostly repeats.", "note": "This is one small glass. Its step scatters from glass to glass by 0.6 to 1.2 V, depending on the layer, so only the mean of many is a prediction. A state's shares are as the DFT code divides it among the atoms, and another division would give other shares.", "zero_of_the_shifts": "The blank only adds HfO₂ to HfO₂, which should shift nothing, yet its vacuum step lies 0.26 ± 0.05 V from that of the stack with no layer, for an unknown cause. So the zero of these shifts is unsure by about that much, and those from the blank were mostly more negative than the measured ones. This layer's mean shift is negative from the blank and positive from the stack with no layer, so the calculation doesn't show which way it moves a threshold.", "threshold_shift_of_all_cells_V": {"mean": -0.092, "standard_error": 0.061, "cells": 128, "mean_from_the_stack_with_no_layer": 0.173}, "r2SCAN": {"vacuum_step_hafnia_less_silica_eV": -2.222, "slab_gap_eV": 4.044, "highest_filled_state_shares": {"Si": 0.04, "O": 0.95, "Hf": 0.0, "Mg": 0.01, "Zr": 0.01}, "lowest_empty_state_shares": {"Si": 0.0, "O": 0.39, "Hf": 0.29, "Mg": 0.0, "Zr": 0.32}, "threshold_shift_V": 0.742, "largest_force_left_eV_per_angstrom": 0.041, "dopants": {"Mg": {"effective_coordination_number": 4.35, "oxygen_bond_angstrom": 1.984, "share_of_its_oxygens_on_Si": 0.38, "share_of_its_oxygens_on_Hf": 0.38}, "Zr": {"effective_coordination_number": 5.16, "oxygen_bond_angstrom": 2.078, "share_of_its_oxygens_on_Si": 0.4, "share_of_its_oxygens_on_Hf": 0.56}}, "Si_O_Si_bridges": 42, "oxygens_on_one_Si": 12, "O_O_bonds": 0}, "structure_from_the_learned_potentials": {"cell_angstrom": [10.5, 10.5, 28.0], "elements": "Si O Si O O O O O O Si O O Si O O O Si O O O Si O O O Si O O O O O Si O Si Si Si Si Si Si O O O O O Si Si O O O Si O O Si O Si Si O O Si O Si O O O O Si O O O O O Si O O Hf O O O O O O O O Hf Hf O Hf O O Hf O O O O O O O O O Hf Hf Hf Hf Hf Hf Hf O Hf O O O O O Hf Hf Hf Hf O O O Hf O O O Hf O O O Hf O O O O O Hf Hf O O O O Hf O Hf O O O O Mg O O O Zr O Zr O O O O O Mg Zr O Zr Zr O O Zr", "tags": "0010100110000100011111110000010100001110001101101101011001100100011011102112212211121121212121122212121112211112112122112222112222121221121212211111111111111111111111", "positions_angstrom": [[4.132, 8.754, 5.722], [2.688, 8.373, 5.02], [0.637, 7.994, 13.314], [7.721, 10.191, 6.084], [0.147, 7.16, 11.984], [3.812, 10.216, 6.33], [1.936, 1.716, 5.841], [3.882, 3.212, 9.808], [4.412, 8.524, 12.176], [5.612, 3.394, 6.434], [0.353, 2.418, 7.93], [10.269, 0.332, 6.437], [8.254, 7.881, 8.258], [9.465, 2.562, 10.116], [8.756, 3.938, 7.693], [3.432, 5.638, 8.14], [9.342, 2.672, 8.524], [3.924, 0.689, 10.505], [4.118, 6.008, 11.381], [6.097, 4.596, 10.407], [4.338, 7.538, 10.897], [8.142, 7.777, 9.869], [0.134, 4.519, 10.98], [1.46, 6.298, 9.819], [0.407, 1.832, 6.392], [3.043, 1.366, 8.11], [9.001, 9.326, 8.24], [4.945, 4.82, 6.011], [0.233, 7.231, 5.342], [0.842, 6.904, 14.55], [9.237, 6.753, 5.78], [3.361, 7.932, 9.678], [8.638, 3.799, 6.066], [2.546, 6.866, 8.765], [3.883, 5.871, 6.586], [1.753, 7.31, 5.868], [0.92, 5.881, 11.286], [5.367, 5.042, 11.787], [6.166, 1.986, 10.263], [9.83, 2.774, 5.565], [2.514, 5.866, 5.69], [5.71, 3.415, 8.038], [1.604, 2.165, 10.374], [3.61, 8.588, 13.608], [7.04, 8.724, 5.864], [8.721, 7.238, 14.416], [3.78, 7.075, 14.349], [8.46, 1.379, 8.046], [5.492, 3.309, 9.619], [0.152, 2.421, 12.561], [4.424, 7.41, 6.61], [7.632, 8.318, 13.955], [5.634, 8.903, 5.06], [7.006, 8.457, 10.838], [0.28, 2.895, 11.033], [9.16, 6.843, 7.403], [8.917, 5.226, 5.353], [3.045, 1.825, 9.69], [6.477, 10.002, 10.756], [3.354, 1.25, 6.542], [6.888, 8.104, 7.386], [10.268, 9.253, 13.803], [7.098, 3.296, 5.769], [4.581, 2.198, 6.03], [8.854, 0.055, 7.196], [4.124, 9.783, 14.493], [9.353, 4.2, 14.614], [1.863, 7.658, 7.487], [7.42, 8.198, 12.375], [5.812, 7.54, 10.296], [5.474, 0.766, 11.096], [8.114, 7.74, 5.118], [9.051, 1.241, 22.925], [6.574, 1.304, 17.503], [7.966, 4.745, 19.278], [6.242, 1.238, 22.976], [9.052, 4.743, 22.923], [7.911, 8.26, 19.152], [1.312, 2.99, 21.164], [3.808, 8.239, 22.926], [9.101, 1.665, 14.869], [6.062, 1.786, 15.29], [1.475, 8.186, 17.737], [10.346, 9.988, 22.552], [7.999, 2.961, 17.278], [4.085, 2.995, 18.884], [3.802, 1.246, 22.921], [2.713, 4.725, 19.306], [7.68, 1.24, 21.452], [2.093, 8.617, 13.064], [3.843, 6.489, 20.967], [2.716, 8.21, 19.336], [9.058, 8.241, 22.926], [5.223, 1.215, 19.039], [2.701, 6.484, 17.354], [3.799, 4.743, 22.927], [6.241, 4.739, 22.977], [3.837, 2.996, 20.966], [6.696, 4.723, 17.649], [5.096, 6.49, 22.552], [5.647, 6.058, 14.836], [2.431, 4.741, 21.45], [9.336, 2.912, 18.818], [9.354, 6.468, 18.881], [4.102, 6.483, 18.833], [6.562, 2.99, 21.163], [10.349, 6.49, 22.548], [2.631, 9.922, 17.42], [6.942, 4.774, 15.6], [7.932, 1.198, 19.22], [2.724, 1.228, 19.3], [9.088, 2.989, 20.969], [1.448, 4.646, 17.673], [1.479, 1.238, 17.512], [7.679, 4.74, 21.452], [4.091, 10.005, 18.831], [9.091, 9.988, 20.968], [0.993, 4.74, 22.974], [8.091, 10.087, 17.086], [9.289, 9.937, 18.791], [0.992, 1.239, 22.98], [6.248, 8.241, 22.978], [6.566, 9.989, 21.16], [5.092, 2.99, 22.55], [10.479, 1.104, 18.918], [4.817, 3.677, 12.472], [6.567, 6.491, 21.166], [5.099, 9.988, 22.55], [1.316, 9.99, 21.164], [3.842, 9.987, 20.969], [10.5, 8.209, 19.147], [9.092, 6.491, 20.966], [5.218, 4.828, 19.112], [2.435, 8.241, 21.452], [2.428, 1.24, 21.453], [2.721, 2.939, 17.371], [0.223, 6.473, 17.266], [1.318, 6.492, 21.158], [5.224, 8.223, 18.946], [10.342, 2.989, 22.552], [7.778, 9.879, 14.336], [7.684, 8.24, 21.453], [0.999, 8.238, 22.975], [5.536, 10.004, 17.216], [5.508, 3.068, 17.443], [5.371, 1.058, 12.706], [7.779, 3.047, 15.18], [5.529, 6.474, 17.123], [4.3, 4.541, 14.969], [1.924, 5.401, 12.474], [9.618, 10.356, 15.32], [0.092, 9.65, 17.093], [4.42, 2.612, 14.018], [6.212, 5.766, 12.96], [1.129, 4.633, 15.588], [0.963, 1.049, 15.535], [10.464, 4.72, 19.084], [6.408, 7.971, 15.046], [5.899, 0.032, 14.357], [0.388, 2.754, 14.499], [8.187, 6.45, 17.204], [6.634, 8.279, 17.436], [9.676, 5.918, 15.479], [2.484, 3.005, 14.042], [0.216, 2.977, 17.312], [2.509, 5.351, 14.302]]}, "structure_after_r2SCAN": {"cell_angstrom": [10.5, 10.5, 28.0], "elements": "Si O Si O O O O O O Si O O Si O O O Si O O O Si O O O Si O O O O O Si O Si Si Si Si Si Si O O O O O Si Si O O O Si O O Si O Si Si O O Si O Si O O O O Si O O O O O Si O O Hf O O O O O O O O Hf Hf O Hf O O Hf O O O O O O O O O Hf Hf Hf Hf Hf Hf Hf O Hf O O O O O Hf Hf Hf Hf O O O Hf O O O Hf O O O Hf O O O O O Hf Hf O O O O Hf O Hf O O O O Mg O O O Zr O Zr O O O O O Mg Zr O Zr Zr O O Zr", "tags": "0010100110000100011111110000010100001110001101101101011001100100011011102112212211121121212121122212121112211112112122112222112222121221121212211111111111111111111111", "positions_angstrom": [[4.132, 8.754, 5.722], [2.688, 8.373, 5.02], [0.618, 7.773, 13.279], [7.721, 10.191, 6.084], [0.117, 6.954, 11.96], [3.812, 10.216, 6.33], [1.936, 1.716, 5.841], [3.896, 3.116, 9.841], [4.431, 8.326, 12.163], [5.612, 3.394, 6.434], [0.353, 2.418, 7.93], [10.269, 0.332, 6.437], [8.254, 7.881, 8.258], [9.438, 2.485, 10.109], [8.756, 3.938, 7.693], [3.432, 5.638, 8.14], [9.342, 2.672, 8.524], [3.904, 0.564, 10.459], [4.117, 5.868, 11.256], [6.137, 4.422, 10.447], [4.353, 7.409, 10.838], [8.165, 7.723, 9.86], [0.183, 4.38, 10.925], [1.467, 6.242, 9.797], [0.407, 1.832, 6.392], [3.043, 1.366, 8.11], [9.001, 9.326, 8.24], [4.945, 4.82, 6.011], [0.233, 7.231, 5.342], [0.805, 6.69, 14.536], [9.237, 6.753, 5.78], [3.345, 7.918, 9.694], [8.638, 3.799, 6.066], [2.546, 6.866, 8.765], [3.883, 5.871, 6.586], [1.753, 7.31, 5.868], [0.952, 5.741, 11.236], [5.311, 4.884, 11.756], [6.157, 1.834, 10.183], [9.83, 2.774, 5.565], [2.514, 5.866, 5.69], [5.71, 3.415, 8.038], [1.602, 2.037, 10.374], [3.591, 8.349, 13.568], [7.04, 8.724, 5.864], [8.691, 7.003, 14.346], [3.738, 6.833, 14.295], [8.46, 1.379, 8.046], [5.5, 3.195, 9.6], [0.1, 2.254, 12.515], [4.424, 7.41, 6.61], [7.555, 8.035, 13.899], [5.634, 8.903, 5.06], [6.983, 8.322, 10.8], [0.273, 2.762, 11.005], [9.16, 6.843, 7.403], [8.917, 5.226, 5.353], [3.043, 1.742, 9.69], [6.459, 9.867, 10.757], [3.354, 1.25, 6.542], [6.888, 8.104, 7.386], [10.218, 9.024, 13.702], [7.098, 3.296, 5.769], [4.581, 2.198, 6.03], [8.854, 0.055, 7.196], [4.113, 9.539, 14.452], [9.26, 3.911, 14.538], [1.863, 7.658, 7.487], [7.327, 7.954, 12.327], [5.804, 7.428, 10.188], [5.451, 0.635, 11.028], [8.114, 7.74, 5.118], [8.952, 0.84, 22.784], [6.468, 0.935, 17.366], [7.868, 4.362, 19.149], [6.142, 0.838, 22.834], [8.952, 4.342, 22.781], [7.824, 7.869, 19.022], [1.212, 2.589, 21.022], [3.708, 7.838, 22.785], [9.046, 1.366, 14.763], [5.998, 1.47, 15.229], [1.375, 7.805, 17.592], [10.247, 9.587, 22.41], [7.899, 2.591, 17.156], [3.98, 2.614, 18.75], [3.703, 0.845, 22.78], [2.612, 4.342, 19.168], [7.58, 0.84, 21.311], [2.075, 8.397, 13.03], [3.744, 6.088, 20.825], [2.614, 7.803, 19.188], [8.958, 7.841, 22.784], [5.116, 0.839, 18.91], [2.617, 6.092, 17.187], [3.7, 4.342, 22.785], [6.142, 4.338, 22.835], [3.737, 2.596, 20.825], [6.593, 4.337, 17.53], [4.997, 6.089, 22.411], [5.556, 5.768, 14.809], [2.331, 4.34, 21.309], [9.238, 2.529, 18.678], [9.259, 6.085, 18.75], [4.008, 6.107, 18.683], [6.463, 2.589, 21.021], [10.249, 6.089, 22.406], [2.54, 9.537, 17.291], [6.809, 4.396, 15.48], [7.835, 0.816, 19.096], [2.62, 0.839, 19.169], [8.989, 2.588, 20.827], [1.347, 4.261, 17.551], [1.39, 0.85, 17.385], [7.579, 4.34, 21.31], [4.0, 9.622, 18.693], [8.992, 9.588, 20.827], [0.893, 4.34, 22.832], [7.993, 9.723, 16.978], [9.2, 9.554, 18.665], [0.892, 0.838, 22.838], [6.149, 7.841, 22.836], [6.466, 9.588, 21.019], [4.992, 2.59, 22.408], [10.378, 0.727, 18.776], [4.702, 3.556, 12.465], [6.468, 6.09, 21.024], [5.0, 9.588, 22.409], [1.216, 9.59, 21.022], [3.742, 9.586, 20.828], [10.412, 7.83, 19.022], [8.992, 6.091, 20.824], [5.117, 4.454, 18.992], [2.335, 7.84, 21.311], [2.328, 0.84, 21.311], [2.621, 2.549, 17.235], [0.137, 6.091, 17.175], [1.218, 6.091, 21.017], [5.128, 7.847, 18.828], [10.243, 2.588, 22.411], [7.69, 9.6, 14.26], [7.584, 7.84, 21.312], [0.899, 7.838, 22.834], [5.436, 9.636, 17.11], [5.404, 2.698, 17.338], [5.329, 0.926, 12.636], [7.703, 2.714, 15.049], [5.45, 6.116, 17.03], [4.176, 4.3, 14.98], [1.971, 5.264, 12.419], [9.528, 10.052, 15.225], [-0.001, 9.276, 16.973], [4.351, 2.396, 13.962], [6.141, 5.603, 12.938], [1.02, 4.334, 15.475], [0.89, 0.698, 15.424], [10.367, 4.327, 18.959], [6.383, 7.656, 15.037], [5.852, -0.196, 14.192], [0.329, 2.462, 14.452], [8.112, 6.054, 17.064], [6.545, 7.934, 17.317], [9.598, 5.62, 15.373], [2.424, 2.725, 13.993], [0.117, 2.602, 17.16], [2.436, 5.131, 14.271]]}, "run_times": ["melt and quench of 2 cells with the learned potential PET-MAD, 64 runs (166 atoms): 2,265 to 5,915 s each on 4 vCPUs (AMD EPYC, Intel Xeon).", "r²SCAN relaxation, 128 runs (166 atoms): 116 to 1,186 s each on 16 vCPUs (AMD EPYC, Intel Xeon).", "HSE06 single point, 4 runs (166 atoms): 663 to 795 s each on 16 vCPUs (AMD EPYC, Intel Xeon)."]}